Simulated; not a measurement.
{"formula": "La3IrZn", "space_group": "Fmmm", "property": "orbital make-up of the electronic states", "method": {"name": "r²SCAN, with Löwdin's projections of the states", "program": "our DFT code", "known_error": "In our tests on 61 crystals, our DFT code and VASP agreed within 0.05 eV on a centre and 1 point on a share nine times in ten, but another choice of orbitals often changes a share by 10 to 60% of itself, and typically moves a centre by 0.1 eV, or by 0.3 for an early metal's d and 0.7 for a metal's p."}, "notes": ["Our DFT code projects the states on free atoms' orbitals, made orthogonal by Löwdin's method, and our own script averages over energy, so counts and shares are approximate.", "A shell's centre is the mean energy of the middle 80% of its filled states, over all its element's atoms, and its marks are the means around their 10% and 90% points. Its count includes its share of the bonds, so a formally empty shell has one too.", "In our tests against measurement (in arXiv:1505.05245 and arXiv:2007.11150), r²SCAN put the d states of Zn and Cd 1.6 to 3.2 eV too high.", "Energies are from the Fermi level, and states are counted down to −12 eV, or −17 for La 5d and Zn 3d. A shell may have gaps between its marks, so its centre is a mean and needn't be a level. Weight in a distant band can pull a mark far out, and the centre too.", "Densities of states are of both spins, and are converged to about 5%, except beside narrow peaks and in dips. Those at the Fermi level are averaged over about 0.1 eV, so beside a steep edge they take in its tail.", "The rest of the states lies in shells that aren't named, such as most elements' outer s, or in no orbital, as between the atoms. Most metals' empty p shells aren't projected on, so their neighbours' counts and shares take in part of that weight.", "The d shell of La is wide enough to take in part of the neighbours' states, so its weight in the filled states and at the Fermi level can be too high.", "The f shell of La is empty in the free atom, so its count is mixed in from other states, and its weight in the filled states and at the Fermi level depends much on the projection.", "These states are calculated without spin–orbit coupling, which would split Ir 5d."], "values": {"filled_shells": {"La 5d": {"electrons_per_atom": 2.4, "centre_eV": -1.88, "lower_mark_eV": -4.2, "upper_mark_eV": -0.3}, "La 4f": {"electrons_per_atom": 0.2, "centre_eV": -1.68, "lower_mark_eV": -3.4, "upper_mark_eV": -0.2}, "Ir 5d": {"electrons_per_atom": 8.0, "centre_eV": -2.8, "lower_mark_eV": -3.5, "upper_mark_eV": -1.9}, "Zn 3d": {"electrons_per_atom": 9.9, "centre_eV": -7.09, "lower_mark_eV": -7.5, "upper_mark_eV": -6.9}}, "states_at_the_fermi_level_per_eV_per_atom": 0.82, "mean_states_per_eV_per_atom_in_ranges_from_the_fermi_level": {"−1.5 to 0 eV": 0.76, "−0.3 to 0 eV": 0.64, "0 to 0.3 eV": 0.89, "0 to 1.5 eV": 1.26}, "shares_at_the_fermi_level_percent": {"La 5d": 65, "Ir 5d": 9, "La 4f": 8, "the rest": 17}, "states_at_the_fermi_level_per_eV_per_atom_of_its_element": {"La 5d": 0.89, "La 4f": 0.11, "Ir 5d": 0.39, "Zn 3d": 0.013}}, "structure": {"cell": {"a": 6.607, "b": 9.783, "c": 16.586}, "sites": [["La", "8i", 0, 0, 0.2006], ["La", "16m", 0, 0.193, 0.4019], ["Ir", "8f", 0.25, 0.25, 0.25], ["Zn", "8g", 0.1853, 0, 0]], "relaxed_in": "r²SCAN", "starting_structure": "a calculated one from the Alexandria database"}, "ground_state": {"method": "r²SCAN", "program": "our DFT code", "energy_above_hull_meV_per_atom": 59, "magnetic_order": "none"}, "notes_on_the_results": {"notes": ["Within 1.5 eV of the Fermi level the density of states, per eV and atom and averaged over about 0.1 eV, is highest (1.67) at +1.35 eV. Within 1.5 eV of the Fermi level it is lowest (0.60) at −0.20 eV."]}, "run_times": {"this_property": ["Our DFT code, r²SCAN single point with density of states (10 atoms, 7×7×7 k-mesh, 13×13×13 k-mesh for the density of states): 55 s on 16 vCPUs (AMD EPYC)."]}}